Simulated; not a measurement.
{"formula": "La2Pt4Sn3Ge", "space_group": "P-4m2", "property": "orbital make-up of the electronic states", "method": {"name": "r²SCAN, with Löwdin's projections of the states", "program": "our DFT code", "known_error": "In our tests on 61 crystals, our DFT code and VASP agreed within 0.05 eV on a centre and 1 point on a share nine times in ten, but another choice of orbitals often changes a share by 10 to 60% of itself, and typically moves a centre by 0.1 eV, or by 0.3 for an early metal's d and 0.7 for a metal's p."}, "notes": ["Our DFT code projects the states on free atoms' orbitals, made orthogonal by Löwdin's method, and our own script averages over energy, so counts and shares are approximate.", "A shell's centre is the mean energy of the middle 80% of its filled states, over all its element's atoms, and its marks are the means around their 10% and 90% points. Its count includes its share of the bonds, so a formally empty shell has one too.", "Energies are from the Fermi level, and states are counted down to −12 eV, or −17 for La 5d, Sn 5s, Sn 5p, Ge 4s and Ge 4p. A shell may have gaps between its marks, so its centre is a mean and needn't be a level. Weight in a distant band can pull a mark far out, and the centre too.", "Densities of states are of both spins, and are converged to about 5%, except beside narrow peaks and in dips. Those at the Fermi level are averaged over about 0.1 eV, so beside a steep edge they take in its tail.", "The rest of the states lies in shells that aren't named, such as most elements' outer s, or in no orbital, as between the atoms. Most metals' empty p shells aren't projected on, so their neighbours' counts and shares take in part of that weight.", "The d shell of La is wide enough to take in part of the neighbours' states, so its weight in the filled states and at the Fermi level can be too high.", "The f shell of La is empty in the free atom, so its count is mixed in from other states, and its weight in the filled states and at the Fermi level depends much on the projection.", "These states are calculated without spin–orbit coupling, which would split Pt 5d and Sn 5p."], "values": {"filled_shells": {"La 5d": {"electrons_per_atom": 2.1, "centre_eV": -2.51, "lower_mark_eV": -7.4, "upper_mark_eV": -0.3}, "La 4f": {"electrons_per_atom": 0.2, "centre_eV": -1.92, "lower_mark_eV": -5.1, "upper_mark_eV": -0.2}, "Pt 5d": {"electrons_per_atom": 9.0, "centre_eV": -3.6, "lower_mark_eV": -5.2, "upper_mark_eV": -1.9}, "Sn 5s": {"electrons_per_atom": 1.4, "centre_eV": -8.04, "lower_mark_eV": -9.7, "upper_mark_eV": -2.5}, "Sn 5p": {"electrons_per_atom": 2.7, "centre_eV": -3.45, "lower_mark_eV": -6.0, "upper_mark_eV": -0.6}, "Ge 4s": {"electrons_per_atom": 1.5, "centre_eV": -8.93, "lower_mark_eV": -10.7, "upper_mark_eV": -3.1}, "Ge 4p": {"electrons_per_atom": 2.8, "centre_eV": -3.51, "lower_mark_eV": -6.8, "upper_mark_eV": -0.8}}, "states_at_the_fermi_level_per_eV_per_atom": 0.53, "mean_states_per_eV_per_atom_in_ranges_from_the_fermi_level": {"−1.5 to 0 eV": 0.54, "−0.3 to 0 eV": 0.48, "0 to 0.3 eV": 0.5, "0 to 1.5 eV": 0.4}, "shares_at_the_fermi_level_percent": {"La 5d": 30, "Sn 5p": 25, "Pt 5d": 24, "Ge 4p": 5, "La 4f": 4, "Sn 5s": 3, "Ge 4s": 2, "the rest": 7}, "states_at_the_fermi_level_per_eV_per_atom_of_its_element": {"La 5d": 0.8, "La 4f": 0.11, "Pt 5d": 0.32, "Sn 5s": 0.05, "Sn 5p": 0.44, "Ge 4s": 0.087, "Ge 4p": 0.26}}, "structure": {"cell": {"a": 4.609, "c": 10.371}, "sites": [["La", "2g", 0, 0.5, 0.2536], ["Pt", "1a", 0, 0, 0], ["Pt", "1b", 0.5, 0.5, 0], ["Pt", "2g", 0, 0.5, 0.6174], ["Sn", "1c", 0.5, 0.5, 0.5], ["Sn", "2g", 0, 0.5, 0.8704], ["Ge", "1d", 0, 0, 0.5]], "relaxed_in": "r²SCAN", "starting_structure": "a calculated one from the Alexandria database"}, "ground_state": {"method": "r²SCAN", "program": "our DFT code", "energy_above_hull_meV_per_atom": 42, "magnetic_order": "none"}, "notes_on_the_results": {"notes": ["Within 1.5 eV of the Fermi level the density of states, per eV and atom and averaged over about 0.1 eV, is highest (0.75) at −0.80 eV. Within 1.5 eV of the Fermi level it is lowest (0.27) at +1.15 eV."]}, "run_times": {"this_property": ["Our DFT code, r²SCAN single point with density of states (10 atoms, 256 k-points, 1,372-point k-mesh for the density of states): 45 s on 16 vCPUs (AMD EPYC)."]}}